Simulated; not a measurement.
{"formula": "Rb2CeCuCl8", "space_group": "P-1", "property": "effective masses", "method": {"name": "r²SCAN+rVV10 without spin–orbit coupling or phonons, as the bare bands' conductivity masses, averaged over each edge's carriers at 300 K", "program": "The DFT code and BoltzTraP2 26.3.1"}, "notes": ["A carrier's mass is the harmonic mean over directions.", "The distance to the next band is the least at one k-point, among the states within 0.1 eV of the edge.", "The moments are held in their order, which a real crystal may have lost at 300 K. Another order, even of nearly the same energy, can halve or double a heavy mass.", "Values are capped at 50 mₑ. A heavier mass is only rough, and the interpolation's noise can make it far too light.", "The remaining notes are on the crystal's structure and ground state.", "r²SCAN binds monovalent Cu in halides too weakly against divalent Cu and the metal, by 0.3 to 0.5 eV for each Cu atom in our tests against measurement. So it makes the real CuCl, CuBr and CuI unstable, and halides with less Cu too stable.", "Without a U, the gap in r²SCAN+rVV10 of a compound with moments on an open d shell can be several times too narrow.", "r²SCAN+rVV10 can choose the wrong magnetic order, or give one to a crystal that really has none."], "caution": "Some of these results are doubtful; see the notes after them.", "structure": {"cell": {"a": 6.741, "b": 7.431, "c": 8.057, "alpha": 75.61, "beta": 72.07, "gamma": 73.43}, "sites": [["Rb", "2i", 0.3922, 0.3613, 0.3245], ["Ce", "1a", 0, 0, 0], ["Cu", "1b", 0, 0, 0.5], ["Cl", "2i", 0.1408, 0.6909, 0.5541], ["Cl", "2i", 0.2344, 0.0263, 0.2069], ["Cl", "2i", 0.1853, 0.6413, 0.015], ["Cl", "2i", 0.2794, 0.0767, 0.6999]], "relaxed_in": "r²SCAN+rVV10", "starting_structure": "a calculated one from the Alexandria database"}, "values": {"electron_mass_mₑ": "over 50", "electron_masses_by_direction_mₑ": {"along c": "over 50", "at 14° from the normal to the ac plane": "over 50", "normal to the bc plane": "over 50"}, "electron_density_of_states_mass_mₑ": 32, "effective_density_of_conduction_states_at_300_K_per_cm3": 4.6e+21, "distance_to_the_next_conduction_band_of_its_spin_eV": 0.01, "hole_mass_mₑ": 17, "hole_masses_by_direction_mₑ": {"along c": 6.0, "at 22° from [110]": "over 50", "at 4° from [1−10]": "over 50"}, "hole_density_of_states_mass_mₑ": 11, "effective_density_of_valence_states_at_300_K_per_cm3": 9.2e+20, "distance_to_the_next_valence_band_of_its_spin_eV": 0.09}, "ground_state": {"method": "r²SCAN+rVV10", "program": "dft", "energy_above_hull_meV_per_atom": 61, "magnetic_order": "antiferromagnetic"}, "notes_on_the_results": {"notes": ["Electrons: 210 mₑ along c, 20000 at 14° from the normal to the ac plane and over 100000 normal to the bc plane, with a harmonic mean of 610. Their density-of-states mass, with all bands and valleys, is 32.4 mₑ. At the edge's own wavevector, the next band of its spin lies 0.01 eV higher. Among the states within 0.1 eV of the edge, that vertical distance is no smaller.", "Holes: 6.01 mₑ along c, 210 at 22° from [110] and 300 at 4° from [1−10], with a harmonic mean of 17.2. Their density-of-states mass, with all bands and valleys, is 11.0 mₑ. At the edge's own wavevector, the next band of its spin lies 0.20 eV lower. Among the states within 0.1 eV of the edge, that vertical distance falls to about 0.09 eV.", "The gap of these bands, 1.05 eV, is well under HSE06's, 2.53, but HSE06 can overstate the gaps of such compounds, so either may be the nearer.", "The conduction band may be cerium's 4f, which r²SCAN misplaces.", "The magnetic cell is twice as large as the crystal's primitive cell. That folds the bands, so the next band can be the same one, brought from another wavevector.", "The interpolation failed our checks on a uniform k-mesh of 90 points, so these masses are from one of 216, with any finer points near the band edges.", "A check of the slopes at some points suggests that the interpolation makes the electrons about 8% too heavy."], "on_the_method": {"known_error": "We have no test on magnets or on bands as narrow as its electrons' and holes', whose masses depend strongly on the functional, and whose real carriers often hop as small polarons."}}, "run_times": {"this_property": ["r²SCAN+rVV10 single point with band energies, 15 runs (24 atoms, 72 k-points, spin-polarised): from 62 s (bands at 1 k-point) to 4.5 min (bands at 250 k-points) on 16 vCPUs (Intel Xeon), summing to 32 min.", "BoltzTraP2, band interpolation and Boltzmann transport, 2 runs (24 atoms, 44 bands): 5 s (104 irreducible k-points) and 7 s (820 irreducible k-points) on 4 vCPUs (AMD EPYC).", "Together these used 8.4 vCPU-hours."]}}